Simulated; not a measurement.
{"formula": "Ni15GaGe4", "space_group": "P4/mmm", "property": "plasma frequency and Fermi velocity", "method": {"name": "r²SCAN", "program": "The DFT code and BoltzTraP2 26.3.1", "known_error": "In our tests on 28 metals, its plasma frequencies missed the measured ones by 13% in the median and were mostly too high, most of all in the magnets Fe and FeSn, at 1.7 and 2.6 times the measured."}, "notes": ["BoltzTraP2 interpolated the bands from 112 irreducible k-points. The sums over the Fermi surface are at 300 K, without spin–orbit coupling. The plasma frequency is Drude's, unscreened. All electrons are taken to have one mean free path λ, which isn't calculated. Correlations that make electrons heavier are left out.", "These are the figures of the magnetic order that is given, and can change much with that order."], "caution": "The crystal's structure or ground state is in some doubt; see the notes after the results.", "values": {"plasma_frequency_eV": 1.82, "rms_fermi_velocity_1e5_m_per_s": 1.62, "resistivity_times_mean_free_path_1e-16_ohm_m2": 30.1, "lowest_plasma_frequency_eV": 1.56, "highest_plasma_frequency_eV": 1.93, "resistivity_times_mean_free_path_along_best_axis_1e-16_ohm_m2": 25.5, "resistivity_times_mean_free_path_along_worst_axis_1e-16_ohm_m2": 47.3, "spin_polarisation_of_current_percent": 27}, "structure": {"cell": {"a": 3.534, "c": 17.669}, "sites": [["Ni", "1a", 0, 0, 0], ["Ni", "2e", 0, 0.5, 0.5], ["Ni", "2g", 0, 0, 0.2008], ["Ni", "2g", 0, 0, 0.4002], ["Ni", "4i", 0, 0.5, 0.1005], ["Ni", "4i", 0, 0.5, 0.3002], ["Ga", "1c", 0.5, 0.5, 0], ["Ge", "2h", 0.5, 0.5, 0.1993], ["Ge", "2h", 0.5, 0.5, 0.3999]], "relaxed_in": "r²SCAN", "starting_structure": "a calculated one from the Alexandria database"}, "ground_state": {"method": "r²SCAN", "program": "dft", "energy_above_hull_meV_per_atom": 0, "magnetic_order": "ferromagnetic", "kind_of_order_is_decided_in_this_method": false}, "notes_on_the_results": {"notes": ["The plasma frequency is 1.93 eV in the ab plane and 1.56 along c, with a root mean square of 1.82.", "The resistivity times λ is 25.5 × 10⁻¹⁶ Ω m² in the ab plane and 47.3 along c, with a harmonic mean of 30.1.", "The mean plasma frequency is 1.45 eV for the majority spin and 1.10 eV for the minority spin, which add in squares. In these sums the two spins have 0.07 and 0.45 states per eV and atom, with root-mean-square velocities of 3.43 and 1.06 × 10⁵ m/s. With one relaxation time, the current's spin polarisation is 27%, in favour of the majority spin.", "The remaining notes are on the crystal's structure and ground state.", "The magnetic order is undecided, since the lowest states are too close to rank with confidence. DFT often gives a metal weak moments that the real one lacks, so this one's may not be real."]}, "run_times": {"this_property": ["r²SCAN single point with band energies, 4 runs (20 atoms, 968 k-points, spin-polarised): from 68 s (bands at 56 k-points) to 2.9 min (bands at 160 k-points) on 16 vCPUs (Intel Xeon), summing to 8.1 min.", "BoltzTraP2, band interpolation and Boltzmann transport, 2 runs (20 atoms): 6 s (29 bands, 56 irreducible k-points) and 6 s (32 bands, 112 irreducible k-points) on 4 vCPUs (AMD EPYC).", "Together these used 2.2 vCPU-hours."]}}